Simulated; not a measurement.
{"formula": "Sr2RhIrAl4", "space_group": "Amm2", "property": "Bader charges", "method": {"name": "r²SCAN, with Bader's analysis of the density", "program": "our DFT code", "known_error": "In our tests on over 100 crystals, our DFT code's and VASP's mean charges of an element differed by 0.01 e in the median, and by about 0.3 e at most, in perchlorates, where our DFT code's match a calculation with all the electrons."}, "notes": ["Sites are numbered by element in the order of the structure's list, and are given only where an element's atoms differ by 0.05 e or more.", "A Bader charge is not an oxidation state: in a salt it's usually smaller, and in an alloy it also counts how the atoms share the space.", "Our own script averages the atoms' charges, and gives any maximum of the density on a bond between two like atoms of a non-metal or metalloid to those atoms.", "Electrons between the atoms, as in an electride, count as an atom's unless the density has a maximum there.", "The values leave out spin–orbit coupling."], "structure": {"cell": {"a": 7.29, "b": 4.229, "c": 11.495}, "sites": [["Sr", "2a", 0, 0, 0], ["Sr", "2b", 0.5, 0, 0.0964], ["Rh", "2a", 0, 0, 0.2651], ["Ir", "2b", 0.5, 0, 0.8295], ["Al", "4c", 0.1874, 0, 0.7339], ["Al", "4c", 0.3128, 0, 0.3613]], "relaxed_in": "r²SCAN", "starting_structure": "a calculated one from the Open Quantum Materials Database"}, "values": {"mean_charges_e": {"Sr": 1.34, "Rh": -3.54, "Ir": -4.2, "Al": 1.26}, "charges_of_unlike_sites_e": {"Al1": 1.21, "Al2": 1.31}, "mean_basin_volumes_Å3": {"Sr": 20.5, "Rh": 36.9, "Ir": 41.4, "Al": 14.4}}, "ground_state": {"method": "r²SCAN", "program": "our DFT code", "energy_above_hull_meV_per_atom": 22, "magnetic_order": "none"}, "run_times": {"this_property": ["Our DFT code, r²SCAN single point with Bader charges (8 atoms, 540 k-points): 35 s on 4 vCPUs (AMD EPYC)."]}}